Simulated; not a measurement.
{"formula": "Ba2UO5", "space_group": "C2/c", "property": "refractive index and optical absorption", "method": {"name": "r²SCAN by independent particles, moved to HSE06's gap, without excitons, local fields, phonons or spin–orbit coupling", "program": "dft", "known_error": "In our tests on 54 crystals with direct gaps over 1.2 eV, it missed the refractive index measured below the gap by 3% on average, while Abbe numbers were about a quarter too high, and absorption near the edge was often only half the measured."}, "notes": ["The onsets share the error of HSE06's gap. In our three tests on gaps that end in an empty f level, HSE06 without spin–orbit coupling lay 0 to 1.1 eV above the measured optical gap.", "Coordinates of k are in the reciprocal axes of the conventional cell.", "The remaining notes are on the crystal's structure and ground state.", "Where empty 5f levels set the gap, that in r²SCAN can be far narrower than a hybrid functional's, and we haven't tested it against measurement.", "With spin–orbit coupling a gap in r²SCAN is usually too narrow, so it needn't be nearer the real one than the gap without."], "caution": "Some of these results are doubtful; see the notes after them.", "structure": {"cell": {"a": 12.265, "b": 5.998, "c": 8.452, "beta": 109.87}, "sites": [["Ba", "8f", 0.1676, 0.4662, 0.3322], ["U", "4a", 0, 0, 0], ["O", "4e", 0, 0.1138, 0.25], ["O", "8f", 0.1283, 0.2212, 0.0338], ["O", "8f", 0.1298, 0.2352, 0.5932]], "relaxed_in": "r²SCAN", "starting_structure": "a calculated one from the Alexandria database"}, "values": {"refractive_index_at_long_wavelengths": 1.94, "electronic_permittivity": 3.74, "refractive_index_at_589_nm": 1.97, "refractive_index_at_589_nm_by_polarisation": {"along c": 1.93, "along b": 1.98, "perpendicular to the bc plane": 2.01}, "birefringence_at_long_wavelengths": 0.084, "birefringence_at_589_nm": 0.084, "abbe_number": 33, "onset_of_direct_absorption_at_1_per_μm_eV": 4.39, "onset_above_band_gap_eV": 0.3, "onset_of_direct_absorption_at_10_per_μm_eV": 5.01, "direct_absorption_at_589_nm_per_μm": 0, "efficiency_of_an_ideal_solar_cell_0.5_μm_thick_by_direct_absorption_percent": 0.0}, "ground_state": {"method": "r²SCAN", "program": "dft", "energy_above_hull_meV_per_atom": 0, "magnetic_order": "none"}, "notes_on_the_results": {"notes": ["Every transition is moved up by 1.66 eV, which makes the least direct gap 4.09 eV, as in HSE06. That is also its band gap.", "The transition across r²SCAN's least direct gap, at the zone-boundary point k = (0.5, 0.5, 0), is forbidden or nearly so: its Kane energy 2|p|²/m is under 0.01 eV. No transition at that point up to 3.0 eV higher has a mean Kane energy of 1 eV.", "Some polarisation reaches 1 per μm at 4.34 eV, and at 4.75 eV all of them do, a spread of 0.42 eV. The first polarisation lies nearly perpendicular to the bc plane and the last along b, 90° apart. In between, the strongest absorption falls back to 0.85 per μm, at 4.63 eV.", "Up to 11 eV, the mean ε₂, smoothed by 0.1 eV, has peaks of 3.1 at 5.4 eV, 4.2 at 8.2 eV and 4.0 at 9.6 eV.", "With an empty 5f shell, the real absorption can begin far under HSE06's gap. UO₃'s begins about 1 eV under it (Wei et al., Chem. Sci. 16, 6744, 2025), and uranyl salts absorb from 2.5 eV (Skrodzki et al., Sci. Rep. 8, 11629, 2018), though our HSE06 gives UO₂F₂ a gap of 5.0 eV. If p, d or f levels of uranium form a band edge, spin–orbit coupling mixes them, which can brighten a weak or forbidden transition, though not one that parity forbids, and can shrink the spread between polarisations. r²SCAN misplaces the f levels of uranium, so the transitions from or to them are unreliable.", "Spin–orbit coupling, which is left out, narrows the least direct gap by 0.34 eV, and may move the onsets by as much."]}, "run_times": {"this_property": ["HSE06 single point with band energies (16 atoms, 36 k-points, bands at 5 k-points): 2.6 min on 16 vCPUs (AMD EPYC).", "r²SCAN single point with independent-particle optics (16 atoms, 72 k-points, 36-point k-mesh for the optics, 166 bands, k·p interpolation between the k-points): 1.8 min on 4 vCPUs (Intel Xeon).", "r²SCAN single point with independent-particle optics (16 atoms, 72 k-points, 1 k-point for the optics, 70 empty bands): 38 s on 4 vCPUs (Intel Xeon).", "Together these used 51 vCPU-minutes."]}}